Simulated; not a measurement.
{"formula": "AuIrS2", "space_group": "P2/c", "property": "Mössbauer parameters", "of": {"nucleus": "197Au"}, "method": {"name": "r²SCAN", "program": "dft", "known_error": "Those of linear gold(I) were 11 to 38% too small, and those of square-planar gold(III) up to 1.9 mm/s off, most of all where the measured one is near zero."}, "notes": ["Spin–orbit coupling is left out, which can move the gradients at and beside Au and Ir. In our tests it moved some heavy elements' by next to nothing, and Bi's in Bi₂Se₃ by over half."], "values": {"sites": {"Au": {"isomer_shift_mm_per_s": null, "quadrupole_splitting_mm_per_s": -4.16, "Vzz_1e21_V_per_m2": -39.0, "asymmetry": 0.2, "Vzz_axis": "towards a neighbouring S"}}}, "structure": {"cell": {"a": 6.782, "b": 3.582, "c": 6.216, "beta": 98.38}, "sites": [["Au", "2a", 0, 0, 0], ["Ir", "2f", 0.5, 0.2491, 0.25], ["S", "4g", 0.3253, 0.2342, 0.5539]], "relaxed_in": "r²SCAN", "starting_structure": "a calculated one from the Alexandria database"}, "ground_state": {"method": "r²SCAN", "program": "dft", "energy_above_hull_meV_per_atom": 73, "magnetic_order": "none"}, "notes_on_the_results": {"notes": ["The parameters are for atoms at rest. Velocities are for the γ ray of 77.3 keV. The splitting has the sign of eQVzz, for the ground level's tabulated quadrupole moment Q of +547 mb (Stone, IAEA, INDC(NDS)-0833, 2021).", "At Au the isomer shift comes out as +1.89 mm/s.", "By Löwdin's projections in the DFT code, Au's d orbitals hold 9.68 electrons, and dxy + dx²−y² − (dxz + dyz)/2 − dz² is +0.24, with z along the axis of Vzz. These counts move charge from anions to cations, so they compare only between sites with like neighbours, and to about 0.03 electron. A positive imbalance makes Vzz more positive, but uneven p orbitals, which aren't counted, often outweigh it.", "The isomer shift is against a source in Pt, from the density at the nucleus by a straight line that is fitted to the measured shifts of 12 sites. It misses those by nearly a fifth of their range, so the shift isn't given as a value.", "The remaining notes are on the crystal's structure and ground state.", "The crystal lies 73 meV per atom above another structure of this formula, one from OQMD in space group R-3m.", "At its size, the gap in r²SCAN is typically 20 to 40% too narrow, by our tests, and can be under half the real one."]}, "run_times": {"this_property": ["r²SCAN single point with electric field gradients (8 atoms, 252 k-points): 13 s on 4 vCPUs (Intel Xeon).", "r²SCAN single point (8 atoms, 252 k-points): 24 s on 4 vCPUs (Intel Xeon).", "Together these used 2.5 vCPU-minutes."]}}